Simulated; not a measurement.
{"series": "P on N's site in different crystals", "what_changes": "the host, in order of its band gap", "about": "These values are gathered from the members' own records, and the series may have further members that aren't given here. A pair of members is compared in the methods that have both. The methods disagree on it if two put it in opposite orders, each by more than any stated margin, and it's otherwise too close to tell if one is within that margin. Signs are counted likewise. A percentage is null where the mean size is within the margin. Agreement between methods doesn't show that they're right.", "quantities": [{"quantity": "the donor level, at which it stops being positive, in eV below the conduction-band bottom", "methods_and_checks": ["Each member is one guest atom in a supercell at one k-point, corrected for the cell's size, and usually by a larger cell in r²SCAN, which in narrow gaps has four. With VASP its structures were searched for in PBEsol and relaxed in r²SCAN, with rVV10 where that is named. The hybrids HSE06 and DD-RSH-CAM, in our DFT code, start mainly from those and from each other's, and r²SCAN's levels are set against HSE06's band edges, so the three aren't independent. Spin–orbit coupling is left out. Where an element has several sites, members may be on different ones. A value that isn't settled is left out, and the members' own records have further doubts. On 104 measured levels r²SCAN was 14% of the gap off on average, which passed our mark. It missed on 3d metals on a site and in Ge. On 105 measured levels HSE06 was 13% of the gap off on average, which passed our mark. It missed on 3d metals on a site, on interstitials and in Ge. On 98 measured levels DD-RSH-CAM was 16% of the gap off on average, which passed our mark. It missed on 3d metals on a site, on interstitials, in Ge, on single acceptors, on interstitial hydrogen and on 3d metals. The tests of the method as it's run here weren't blind: the calculation, and our rules for which values count, were refined after results on those cases had been seen, though nothing was fitted to them. In earlier blind tests against measurement, all three passed our mark on hydrogen and missed it on single donors, and r²SCAN passed it on 3d metals and missed it on single acceptors. A level in the gap is never negative, so the tally of signs says nothing here."], "members": [{"member": "InN (P6_3mc)", "note": "None was found in r²SCAN. None is counted, though there may be one, in HSE06 and DD-RSH-CAM."}, {"member": "Ta3N5 (Cmcm)", "note": "It is (+2/0) in r²SCAN and DD-RSH-CAM. It isn't settled in HSE06.", "r²SCAN": 0.48, "DD-RSH-CAM": 0.39}, {"member": "YAl3N4 (Cm)", "note": "None is counted, though there may be one, in r²SCAN. It isn't settled in HSE06 and DD-RSH-CAM."}, {"member": "InAl7N8 (Cm)", "r²SCAN": 3.54, "HSE06": 3.74, "DD-RSH-CAM": 3.92}, {"member": "Al7BN8 (Cm)", "note": "It is (+2/0) in each method.", "r²SCAN": 3.71, "HSE06": 3.71, "DD-RSH-CAM": 3.92}, {"member": "GaAl7N8 (Cm)", "note": "It rests on a trapped carrier's orbital in r²SCAN.", "r²SCAN": 4.14, "HSE06": 4.36, "DD-RSH-CAM": 4.6}, {"member": "ScAl7N8 (Cm)", "note": "It rests on a trapped carrier's orbital in r²SCAN.", "r²SCAN": 4.1, "HSE06": 4.26, "DD-RSH-CAM": 4.42}, {"member": "BN (P6_3/mmc)", "note": "It rests on a trapped carrier's orbital in r²SCAN+rVV10.", "r²SCAN+rVV10": 4.81, "HSE06": 5.02, "DD-RSH-CAM": 5.61}, {"member": "AlN (P6_3mc)", "note": "It was also given starting structures that our other runs suggested, which other members may have lacked.", "r²SCAN": 4.45, "HSE06": 4.66, "DD-RSH-CAM": 4.91}, {"member": "Si2CN4 (Aea2)", "r²SCAN": 4.58, "HSE06": 4.61, "DD-RSH-CAM": 5.31}, {"member": "Si3N4 (P6_3/m)", "r²SCAN": 4.8, "HSE06": 4.93, "DD-RSH-CAM": 5.37}, {"member": "BN (F-43m)", "r²SCAN": 5.07, "HSE06": 5.44, "DD-RSH-CAM": 5.78}, {"member": "Si3N4 (P31c)", "r²SCAN": 4.99, "HSE06": 5.16, "DD-RSH-CAM": 5.63}, {"member": "Si2ON2 (Cmc2_1)", "r²SCAN": 5.69, "HSE06": 5.8, "DD-RSH-CAM": 6.32}], "agreement": {"margin": 0.05, "all methods": {"on_each_member's_sign": {"agree": 12, "disagree": 0}, "on_each_pair's_order": {"agree": 61, "disagree": 0, "too_close_to_tell": 4}}, "r²SCAN against DD-RSH-CAM": {"on_each_member's_sign": {"agree": 11, "disagree": 0}, "on_each_pair's_order": {"agree": 53, "disagree": 0, "too_close_to_tell": 2}, "mean_difference": -0.456, "mean_absolute_difference_as_percent_of_the_mean_size": 10.3, "mean_absolute_difference_in_changes_between_members_as_percent_of_their_mean_size": 17.1}, "HSE06 against DD-RSH-CAM": {"on_each_member's_sign": {"agree": 11, "disagree": 0}, "on_each_pair's_order": {"agree": 52, "disagree": 0, "too_close_to_tell": 3}, "mean_difference": -0.373, "mean_absolute_difference_as_percent_of_the_mean_size": 7.3, "mean_absolute_difference_in_changes_between_members_as_percent_of_their_mean_size": 23.2}}}, {"quantity": "the acceptor level, at which it turns negative, in eV above the valence-band top", "methods_and_checks": ["Each member is one guest atom in a supercell at one k-point, corrected for the cell's size, and usually by a larger cell in r²SCAN, which in narrow gaps has four. With VASP its structures were searched for in PBEsol and relaxed in r²SCAN, with rVV10 where that is named. The hybrids HSE06 and DD-RSH-CAM, in our DFT code, start mainly from those and from each other's, and r²SCAN's levels are set against HSE06's band edges, so the three aren't independent. Spin–orbit coupling is left out. Where an element has several sites, members may be on different ones. A value that isn't settled is left out, and the members' own records have further doubts. On 104 measured levels r²SCAN was 14% of the gap off on average, which passed our mark. It missed on 3d metals on a site and in Ge. On 105 measured levels HSE06 was 13% of the gap off on average, which passed our mark. It missed on 3d metals on a site, on interstitials and in Ge. On 98 measured levels DD-RSH-CAM was 16% of the gap off on average, which passed our mark. It missed on 3d metals on a site, on interstitials, in Ge, on single acceptors, on interstitial hydrogen and on 3d metals. The tests of the method as it's run here weren't blind: the calculation, and our rules for which values count, were refined after results on those cases had been seen, though nothing was fitted to them. In earlier blind tests against measurement, all three passed our mark on hydrogen and missed it on single donors, and r²SCAN passed it on 3d metals and missed it on single acceptors. A level in the gap is never negative, so the tally of signs says nothing here."], "members": [{"member": "InN (P6_3mc)", "note": "None was found in r²SCAN. None is counted, though there may be one, in HSE06 and DD-RSH-CAM."}, {"member": "Ta3N5 (Cmcm)", "note": "None is counted, though there may be one, in r²SCAN and DD-RSH-CAM. It isn't settled in HSE06."}, {"member": "YAl3N4 (Cm)", "note": "None is counted, though there may be one, in r²SCAN. It isn't settled in HSE06 and DD-RSH-CAM."}, {"member": "Al7BN8 (Cm)", "note": "None is counted, though there may be one, in r²SCAN. It isn't settled in HSE06 and DD-RSH-CAM."}, {"member": "GaAl7N8 (Cm)", "note": "None is counted, though there may be one, in each method."}, {"member": "ScAl7N8 (Cm)", "note": "None is counted, though there may be one, in each method."}, {"member": "BN (P6_3/mmc)", "r²SCAN+rVV10": 4.88, "HSE06": 4.91, "DD-RSH-CAM": 5.76}, {"member": "Si2CN4 (Aea2)", "note": "None is counted, though there may be one, in r²SCAN. It isn't settled in HSE06 and DD-RSH-CAM."}, {"member": "Si3N4 (P6_3/m)", "note": "It is (0/−2) in each method.", "r²SCAN": 5.1, "HSE06": 5.0, "DD-RSH-CAM": 5.72}, {"member": "BN (F-43m)", "note": "None was found in each method."}, {"member": "Si3N4 (P31c)", "note": "It is (0/−2) in each method.", "r²SCAN": 5.1, "HSE06": 4.98, "DD-RSH-CAM": 5.68}, {"member": "Si2ON2 (Cmc2_1)", "note": "It is (0/−2) in each method.", "r²SCAN": 5.8, "HSE06": 5.71, "DD-RSH-CAM": 6.86}], "agreement": {"margin": 0.05, "all methods": {"on_each_member's_sign": {"agree": 4, "disagree": 0}, "on_each_pair's_order": {"agree": 3, "disagree": 1, "too_close_to_tell": 2}}, "DD-RSH-CAM against HSE06": {"on_each_member's_sign": {"agree": 4, "disagree": 0}, "on_each_pair's_order": {"agree": 3, "disagree": 1, "too_close_to_tell": 2}, "mean_difference": 0.855, "mean_absolute_difference_as_percent_of_the_mean_size": 16.6, "mean_absolute_difference_in_changes_between_members_as_percent_of_their_mean_size": 61.2}, "r²SCAN against HSE06": {"on_each_member's_sign": {"agree": 3, "disagree": 0}, "on_each_pair's_order": {"agree": 2, "disagree": 0, "too_close_to_tell": 1}, "mean_difference": 0.103, "mean_absolute_difference_as_percent_of_the_mean_size": 2.0, "mean_absolute_difference_in_changes_between_members_as_percent_of_their_mean_size": 4.1}}}, {"quantity": "formation energy from the elements at 0 K, with the Fermi level in mid-gap, in eV", "methods_and_checks": ["The guest comes from its element at 0 K, and any atom that it replaces returns to its own, so no compound limits their chemical potentials. The Fermi level is in the middle of HSE06's gap, and each method has its own lowest charge there. The elements have r²SCAN's structures and magnetic orders in each method, but for weak moments and moves worth under 0.05 eV, and any change that r²SCAN found in a larger supercell is added in each. Unless it's noted otherwise, the r²SCAN and rev-vdW-DF2 values are VASP's, shifted by our DFT code's difference from it on single points in r²SCAN. The HSE06 value comes from the same code and supercells as its levels, with no dispersion forces. The rev-vdW-DF2 value comes from single points in VASP on r²SCAN's structures and spins, at each charge within 0.5 eV of the lowest in r²SCAN. HSE06's and rev-vdW-DF2's formation energies haven't been checked against measurements."], "members": [{"member": "InN (P6_3mc)", "r²SCAN": 0.6, "HSE06": 0.3, "rev-vdW-DF2": 0.75}, {"member": "YAl3N4 (Cm)", "r²SCAN": 0.81, "HSE06": 0.51, "rev-vdW-DF2": 1.04}, {"member": "InAl7N8 (Cm)", "r²SCAN": 3.12, "HSE06": 2.81, "rev-vdW-DF2": 3.22}, {"member": "Al7BN8 (Cm)", "r²SCAN": 4.1, "HSE06": 3.79, "rev-vdW-DF2": 4.13}, {"member": "GaAl7N8 (Cm)", "r²SCAN": 4.23, "HSE06": 3.96, "rev-vdW-DF2": 4.25}, {"member": "ScAl7N8 (Cm)", "r²SCAN": 3.15, "HSE06": 2.85, "rev-vdW-DF2": 3.26}, {"member": "BN (P6_3/mmc)", "r²SCAN+rVV10": 5.46, "HSE06": 5.38, "rev-vdW-DF2": 5.33}, {"member": "AlN (P6_3mc)", "note": "It was also given starting structures that our other runs suggested, which other members may have lacked.", "r²SCAN": 4.54, "HSE06": 4.22, "rev-vdW-DF2": 4.54}, {"member": "Si2CN4 (Aea2)", "r²SCAN": 2.63, "HSE06": 2.71, "rev-vdW-DF2": 2.51}, {"member": "Si3N4 (P6_3/m)", "r²SCAN": 5.03, "HSE06": 4.8, "rev-vdW-DF2": 4.87}, {"member": "BN (F-43m)", "r²SCAN": 7.14, "HSE06": 6.8, "rev-vdW-DF2": 7.02}, {"member": "Si3N4 (P31c)", "r²SCAN": 4.96, "HSE06": 4.7, "rev-vdW-DF2": 4.79}, {"member": "Si2ON2 (Cmc2_1)", "r²SCAN": 4.2, "HSE06": 4.09, "rev-vdW-DF2": 3.88}], "agreement": {"margin": 0.1, "all methods": {"on_each_member's_sign": {"agree": 13, "disagree": 0}, "on_each_pair's_order": {"agree": 73, "disagree": 2, "too_close_to_tell": 3}}, "rev-vdW-DF2 against HSE06": {"on_each_member's_sign": {"agree": 13, "disagree": 0}, "on_each_pair's_order": {"agree": 73, "disagree": 2, "too_close_to_tell": 3}, "mean_difference": 0.205, "mean_absolute_difference_as_percent_of_the_mean_size": 7.7, "mean_absolute_difference_in_changes_between_members_as_percent_of_their_mean_size": 13.9}, "r²SCAN against HSE06": {"on_each_member's_sign": {"agree": 12, "disagree": 0}, "on_each_pair's_order": {"agree": 61, "disagree": 0, "too_close_to_tell": 5}, "mean_difference": 0.248, "mean_absolute_difference_as_percent_of_the_mean_size": 7.5, "mean_absolute_difference_in_changes_between_members_as_percent_of_their_mean_size": 5.5}}}]}